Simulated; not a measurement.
{"material": "P6₃/mmc Zr₃Al₃C₅(0001) on Pmmn Cu₃Sn(021)", "family": "joints between two conductors", "design": {"substrate": "Cu3Sn", "film": "Zr3Al3C5", "fit": 1}, "method": "One abrupt interface between two stoichiometric slabs in vacuum, at 0 K, with the film strained to the substrate. Indices are on the axes of each space group's standard setting. Each crystal was relaxed beforehand in r²SCAN+rVV10 in VASP. The learned potential PET-MAD ranked its faces and endings, and with D3 chose the arrangement, and but for magnetic metals and some other magnets set the film's thinning and inner displacements and each slab's far face, which DFT holds as they are. r²SCAN+rVV10 in our DFT code (PAW, 480 eV, dipole correction) relaxed up to 6 Å on each side of the interface, and the same atoms of each slab alone, for up to three pairs of endings. The values are those of the pair with the highest work of separation less the cost of its two cuts, which is the potential's less what the bare slabs gain in DFT.", "check_against_measurements": {"summary": "The works were compared with published values for 30 pairs. The 6 pairs of solid elements, whose values rest on estimated surface energies, were 0.27 J/m² off (root mean square), but the 24 of a metal on a carbide, nitride or boride, mostly measured as liquid drops and then raised by 28% (the median by which the solid metals' calculated surface energies exceed their liquids' measured surface tensions), were 1.3 J/m² too high on average, and their differences hardly beat predicting none (1.15 against 1.26 J/m²). The work functions of 41 faces, nearly all of elements, were 0.31 eV off, and 0.11 eV too low on average. Works between other compounds, and the distance, are unchecked. About a fifth of the library was added after this comparison: most of its magnets, ordered alloys and semimetals, every crystal of over 24 atoms, and those with Pr, Nd or a noble gas.", "properties": {"work of separation": {"bar": "missed, with an error in a change of 1.18 J/m², against a bar of 0.45 and 1.44 for predicting no change", "least_change_taken_as_resolved": "1.45 J/m²"}, "contact potential": {"bar": "missed, with an error in a change of 0.41 eV, against a bar of 0.30 and 0.82 for predicting no change", "least_change_taken_as_resolved": "0.45 eV"}}}, "warnings": ["Nothing tests how far the two crystals would react in time, or whether this interface could be grown. Other faces, endings or oxygen contents can give very different values."], "caution": "Some of these results are doubtful; see the notes after them.", "substrate": {"formula": "Cu3Sn", "space_group": "Pmmn", "lattice_lengths_A": [4.282, 5.459, 4.757], "face": "(021)", "cells_in_the_ending": 1, "outer_planes_before_relaxing": "Cu₃Sn, Cu₃Sn at 0.9 Å, Cu₃Sn at 2.4 Å", "on_the_relaxed_bare_face": "each element's outermost atom lies at a depth of 0.0 Å for Sn and 0.2 Å for Cu", "bare_work_function_eV": 4.54}, "film": {"formula": "Zr3Al3C5", "space_group": "P6_3/mmc", "lattice_lengths_A": [3.344, 3.344, 27.586], "face": "(0001)", "cells_in_the_ending": 1, "outer_planes_before_relaxing": "Al, C at 0.7 Å, Zr at 2.3 Å", "on_the_relaxed_bare_face": "each element's outermost atom lies at a depth of 0.0 Å for Al, 0.6 Å for C and 2.3 Å for Zr", "note": "The lattice lengths are the unstrained crystal's, and the bare levels the strained film's.", "bare_work_function_eV": 3.05}, "fit": "10 cells of Zr₃Al₃C₅(0001) on 2 of Cu₃Sn(021), with [5-4-10] along [100], in 93.9 Å² and 190 atoms; the film is strained by +1.8% and −4.7% in the plane and +1.0% along its normal", "values": {"work_of_separation_J_per_m2": 2.34, "shortest_distance_across_A": 2.45, "contact_potential_eV": -1.49}, "standard_errors": {}, "definitions": {"work_of_separation_J_per_m2": "The energy to part the interface into two relaxed slabs, with the film still strained.", "shortest_distance_across_A": "The shortest distance between an atom of the substrate and one of the film.", "contact_potential_eV": "The film's work function less the substrate's, on the bare faces that join."}, "search": ["the learned potential PET-MAD, with D3's dispersion, relaxed 32 placings of 2 pairs of endings, and has a work of separation of 2.51 J/m² for this one", "Cu₃Sn ends, before relaxing and in one cell of its face, in Cu₃Sn, Cu₃Sn at 0.9 Å, Cu₃Sn at 2.4 Å", "Zr₃Al₃C₅ ends, before relaxing and in one cell of its face, in Al, C at 0.7 Å, Zr at 2.3 Å"], "other_endings": ["in the same DFT with Zr₃Al₃C₅ ending in AlC, Al at 2.0 Å, C at 2.7 Å, which ranks 1.14 J/m² behind: contact potential −0.34 eV and work of separation 1.18 J/m², with a bare work function of 4.20 eV for Zr₃Al₃C₅ and C–Cu nearest across (its joined cell's furthest atom, of Cu, moved 1.16 Å)"], "bonding": "shortest distance across 2.45 Å (Al–Cu, the film's atom first); contacts within 1.17 times their covalent radii and 0.7 Å of both atoms' shortest: Al–Cu 16.0 per nm² at 2.45–2.91 Å, Al–Sn 2.1 per nm² at 2.58–2.66 Å", "structure": {"cell_A": [[-8.564, 0.0, 0.0], [-4.282, -10.968, 0.0], [0.0, 0.0, 38.4]], "symbols": "Cu Cu Sn Cu Cu Sn Cu Cu Cu Cu Sn Cu Cu Sn Cu Cu Cu Cu Sn Cu Cu Sn Cu Cu Cu Cu Sn Cu Cu Sn Cu Cu Cu Cu Sn Cu Cu Sn Cu Cu Cu Cu Sn Cu Cu Sn Cu Cu Cu Cu Sn Cu Cu Sn Cu Cu Cu Cu Sn Cu Cu Sn Cu Cu Cu Cu Sn Cu Cu Sn Cu Cu Cu Cu Sn Cu Cu Sn Cu Cu Al C Al C Zr C Zr C Zr C Al Al C Al C Zr C Zr C Zr C Al Al C Al C Zr C Zr C Zr C Al Al C Al C Zr C Zr C Zr C Al Al C Al C Zr C Zr C Zr C Al Al C Al C Zr C Zr C Zr C Al Al C Al C Zr C Zr C Zr C Al Al C Al C Zr C Zr C Zr C Al Al C Al C Zr C Zr C Zr C Al Al C Al C Zr C Zr C Zr C Al", "substrate_atoms": 80, "positions_from_the_learned_potential_A": [[-8.57, -0.5, 7.2], [-8.57, -3.42, 7.29], [-8.57, -6.15, 6.94], [-8.57, -8.83, 7.28], [-6.43, -10.15, 7.78], [-6.43, -1.97, 7.51], [-6.43, -4.7, 7.8], [-6.43, -7.59, 7.84], [-8.57, -4.7, 9.37], [-8.57, -7.47, 9.45], [-8.57, -10.24, 9.48], [-8.57, -2.03, 9.44], [-6.42, -3.31, 10.05], [-6.42, -6.08, 10.13], [-6.43, -8.78, 10.17], [-6.42, -0.8, 10.17], [-8.56, -8.73, 11.69], [-8.56, -0.7, 11.73], [-8.56, -3.42, 11.74], [-8.56, -6.17, 11.76], [-6.42, -7.48, 12.48], [-6.42, -10.26, 12.45], [-6.43, -1.98, 12.43], [-6.44, -4.86, 12.52], [-8.6, -1.96, 14.04], [-8.59, -4.75, 14.13], [-8.56, -7.52, 14.12], [-8.55, -10.3, 14.11], [-6.4, -0.66, 14.74], [-6.39, -3.34, 14.78], [-6.43, -6.05, 14.72], [-6.41, -9.06, 14.82], [-8.56, -5.98, 16.48], [-8.55, -9.1, 16.5], [-8.54, -0.7, 16.51], [-8.58, -3.42, 16.56], [-6.41, -4.78, 16.93], [-6.42, -7.5, 16.91], [-6.44, -10.3, 17.02], [-6.48, -2.25, 17.25], [-4.29, -0.5, 7.2], [-4.29, -3.42, 7.29], [-4.29, -6.15, 6.94], [-4.28, -8.83, 7.28], [-10.71, -10.15, 7.78], [-2.15, -1.97, 7.51], [-2.14, -4.7, 7.8], [-10.71, -7.59, 7.84], [-4.28, -4.7, 9.37], [-4.28, -7.47, 9.45], [-4.28, -10.24, 9.48], [-4.28, -2.03, 9.44], [-2.14, -3.31, 10.05], [-10.7, -6.08, 10.13], [-10.71, -8.78, 10.17], [-2.14, -0.8, 10.17], [-4.28, -8.73, 11.69], [-4.28, -0.7, 11.73], [-4.28, -3.42, 11.74], [-4.28, -6.17, 11.76], [-10.71, -7.47, 12.47], [-10.7, -10.23, 12.44], [-2.14, -2.01, 12.47], [-2.13, -4.85, 12.55], [-4.28, -1.89, 13.98], [-4.3, -4.82, 14.02], [-4.27, -7.52, 14.16], [-4.27, -10.35, 14.1], [-2.16, -0.71, 14.78], [-2.25, -3.4, 14.95], [-10.7, -6.06, 14.75], [-10.68, -9.04, 14.84], [-4.14, -5.75, 16.43], [-4.25, -9.02, 16.42], [-4.31, -0.84, 16.52], [-4.29, -3.55, 17.55], [-1.97, -4.67, 17.3], [-10.66, -7.46, 16.98], [-10.68, -10.29, 17.03], [-2.11, -2.04, 17.34], [-7.4, -2.61, 31.46], [-8.11, -4.38, 31.24], [-8.1, -4.4, 29.27], [-7.39, -2.58, 28.38], [-9.24, -2.92, 26.94], [-8.1, -4.41, 25.68], [-7.39, -2.59, 24.26], [-9.24, -2.97, 22.87], [-8.1, -4.46, 21.56], [-7.38, -2.58, 20.04], [-9.22, -3.02, 19.21], [-9.97, -4.8, 31.46], [-10.68, -6.58, 31.24], [-10.67, -6.59, 29.27], [-9.96, -4.77, 28.38], [-3.25, -5.12, 26.94], [-10.67, -6.61, 25.68], [-9.95, -4.78, 24.26], [-3.24, -5.16, 22.88], [-10.66, -6.65, 21.56], [-9.97, -4.81, 20.03], [-3.32, -5.21, 19.27], [-4.4, -3.71, 31.46], [-5.11, -5.48, 31.24], [-5.1, -5.49, 29.27], [-4.39, -3.68, 28.38], [-6.24, -4.02, 26.94], [-5.1, -5.51, 25.68], [-4.39, -3.68, 24.27], [-6.25, -4.06, 22.88], [-5.11, -5.54, 21.6], [-4.39, -3.69, 20.11], [-6.23, -4.04, 19.27], [-9.54, -8.09, 31.46], [-10.25, -9.87, 31.24], [-10.24, -9.88, 29.27], [-9.53, -8.06, 28.38], [-11.38, -8.41, 26.94], [-10.24, -9.9, 25.68], [-9.52, -8.07, 24.26], [-11.38, -8.45, 22.88], [-10.23, -9.94, 21.58], [-9.51, -8.08, 20.05], [-11.41, -8.5, 19.34], [-3.97, -7.0, 31.46], [-4.68, -8.77, 31.24], [-4.68, -8.78, 29.27], [-3.96, -6.97, 28.38], [-5.81, -7.31, 26.94], [-4.67, -8.8, 25.68], [-3.96, -6.98, 24.27], [-5.82, -7.36, 22.89], [-4.68, -8.85, 21.61], [-3.95, -6.99, 20.1], [-5.79, -7.35, 19.4], [-6.97, -5.9, 31.46], [-7.68, -7.67, 31.24], [-7.67, -7.69, 29.27], [-6.96, -5.87, 28.38], [-8.81, -6.22, 26.94], [-7.67, -7.7, 25.68], [-6.96, -5.88, 24.26], [-8.81, -6.25, 22.87], [-7.69, -7.75, 21.57], [-6.96, -5.87, 20.09], [-8.79, -6.24, 19.2], [-12.11, -10.29, 31.46], [-8.54, -1.09, 31.24], [-8.53, -1.11, 29.27], [-12.1, -10.26, 28.38], [-5.39, -10.6, 26.94], [-8.53, -1.12, 25.68], [-12.09, -10.27, 24.27], [-5.39, -10.65, 22.89], [-8.53, -1.17, 21.55], [-12.11, -10.28, 20.08], [-5.39, -10.65, 19.28], [-6.54, -9.19, 31.46], [-7.25, -10.96, 31.24], [-2.96, -0.01, 29.27], [-6.53, -9.16, 28.38], [-8.38, -9.51, 26.94], [-2.96, -0.03, 25.68], [-6.53, -9.17, 24.27], [-8.38, -9.55, 22.88], [-2.96, -0.06, 21.57], [-6.53, -9.19, 20.1], [-8.37, -9.56, 19.2], [-1.83, -1.51, 31.46], [-2.54, -3.29, 31.24], [-2.53, -3.3, 29.27], [-1.82, -1.48, 28.38], [-3.67, -1.83, 26.94], [-2.53, -3.32, 25.68], [-1.82, -1.49, 24.26], [-3.67, -1.88, 22.88], [-2.53, -3.37, 21.58], [-1.8, -1.52, 20.05], [-3.68, -1.87, 19.33], [-4.83, -0.42, 31.46], [-5.54, -2.19, 31.24], [-5.53, -2.2, 29.27], [-4.82, -0.39, 28.38], [-6.67, -0.73, 26.94], [-5.53, -2.22, 25.68], [-4.81, -0.4, 24.27], [-6.67, -0.77, 22.88], [-5.54, -2.26, 21.59], [-4.79, -0.38, 20.08], [-6.64, -0.73, 19.28]], "relaxed_positions_A": [[-8.57, -0.5, 7.2], [-8.57, -3.42, 7.29], [-8.57, -6.15, 6.94], [-8.57, -8.83, 7.28], [-6.43, -10.15, 7.78], [-6.43, -1.97, 7.51], [-6.43, -4.7, 7.8], [-6.43, -7.59, 7.84], [-8.57, -4.7, 9.37], [-8.57, -7.47, 9.45], [-8.57, -10.24, 9.48], [-8.57, -2.03, 9.44], [-6.42, -3.31, 10.05], [-6.42, -6.08, 10.13], [-6.43, -8.78, 10.17], [-6.42, -0.8, 10.17], [-8.56, -8.73, 11.69], [-8.56, -0.7, 11.73], [-8.56, -3.42, 11.74], [-8.56, -6.17, 11.76], [-6.42, -7.47, 12.48], [-6.43, -10.26, 12.44], [-6.43, -1.99, 12.43], [-6.45, -4.88, 12.53], [-8.59, -1.97, 14.01], [-8.57, -4.79, 14.15], [-8.56, -7.54, 14.15], [-8.56, -10.31, 14.13], [-6.4, -0.68, 14.7], [-6.38, -3.33, 14.8], [-6.42, -6.05, 14.76], [-6.44, -9.1, 14.84], [-8.55, -6.03, 16.53], [-8.54, -9.12, 16.55], [-8.57, -0.77, 16.51], [-8.58, -3.46, 16.57], [-6.41, -4.76, 16.96], [-6.38, -7.53, 16.94], [-6.43, -10.35, 17.03], [-6.46, -2.21, 17.27], [-4.29, -0.5, 7.2], [-4.29, -3.42, 7.29], [-4.29, -6.15, 6.94], [-4.28, -8.83, 7.28], [-10.71, -10.15, 7.78], [-2.15, -1.97, 7.51], [-2.14, -4.7, 7.8], [-10.71, -7.59, 7.84], [-4.28, -4.7, 9.37], [-4.28, -7.47, 9.45], [-4.28, -10.24, 9.48], [-4.28, -2.03, 9.44], [-2.14, -3.31, 10.05], [-10.7, -6.08, 10.13], [-10.71, -8.78, 10.17], [-2.14, -0.8, 10.17], [-4.28, -8.73, 11.69], [-4.28, -0.7, 11.73], [-4.28, -3.42, 11.74], [-4.28, -6.17, 11.76], [-10.7, -7.47, 12.46], [-10.7, -10.23, 12.44], [-2.14, -2.0, 12.44], [-2.13, -4.85, 12.54], [-4.26, -1.9, 13.96], [-4.29, -4.84, 14.0], [-4.27, -7.54, 14.17], [-4.29, -10.39, 14.1], [-2.15, -0.72, 14.77], [-2.23, -3.41, 14.91], [-10.69, -6.08, 14.75], [-10.68, -9.09, 14.88], [-4.16, -5.72, 16.37], [-4.28, -9.11, 16.35], [-4.28, -0.88, 16.5], [-4.3, -3.57, 17.67], [-1.99, -4.72, 17.29], [-10.71, -7.52, 16.99], [-10.68, -10.41, 17.02], [-2.13, -2.13, 17.33], [-7.4, -2.61, 31.5], [-8.11, -4.38, 31.28], [-8.11, -4.4, 29.31], [-7.39, -2.58, 28.43], [-9.24, -2.92, 26.99], [-8.1, -4.41, 25.72], [-7.39, -2.58, 24.31], [-9.24, -2.95, 22.92], [-8.1, -4.43, 21.61], [-7.4, -2.57, 20.09], [-9.25, -3.0, 19.25], [-9.97, -4.8, 31.5], [-10.68, -6.58, 31.28], [-10.68, -6.59, 29.31], [-9.96, -4.77, 28.43], [-3.25, -5.12, 26.99], [-10.67, -6.61, 25.72], [-9.96, -4.77, 24.31], [-3.24, -5.14, 22.93], [-10.66, -6.63, 21.62], [-9.96, -4.8, 20.1], [-3.28, -5.19, 19.32], [-4.4, -3.71, 31.5], [-5.12, -5.48, 31.28], [-5.11, -5.49, 29.31], [-4.39, -3.68, 28.43], [-6.25, -4.02, 26.99], [-5.11, -5.51, 25.72], [-4.39, -3.68, 24.32], [-6.25, -4.04, 22.93], [-5.11, -5.52, 21.65], [-4.38, -3.66, 20.12], [-6.25, -4.03, 19.3], [-9.54, -8.09, 31.5], [-10.26, -9.87, 31.28], [-10.25, -9.88, 29.31], [-9.53, -8.06, 28.43], [-11.39, -8.41, 26.99], [-10.24, -9.9, 25.72], [-9.53, -8.06, 24.31], [-11.38, -8.44, 22.93], [-10.22, -9.92, 21.63], [-9.5, -8.07, 20.11], [-11.39, -8.45, 19.39], [-3.98, -7.0, 31.5], [-4.69, -8.77, 31.28], [-4.68, -8.78, 29.31], [-3.96, -6.97, 28.43], [-5.82, -7.31, 26.99], [-4.68, -8.8, 25.72], [-3.96, -6.97, 24.32], [-5.82, -7.34, 22.94], [-4.68, -8.83, 21.65], [-3.96, -6.96, 20.16], [-5.79, -7.32, 19.44], [-6.97, -5.9, 31.5], [-7.69, -7.67, 31.28], [-7.68, -7.69, 29.31], [-6.96, -5.87, 28.43], [-8.82, -6.21, 26.99], [-7.68, -7.7, 25.72], [-6.96, -5.87, 24.32], [-8.81, -6.24, 22.93], [-7.68, -7.73, 21.62], [-6.96, -5.85, 20.14], [-8.79, -6.22, 19.23], [-12.11, -10.29, 31.5], [-8.54, -1.09, 31.28], [-8.53, -1.11, 29.31], [-12.1, -10.26, 28.43], [-5.39, -10.6, 26.99], [-8.53, -1.12, 25.72], [-12.1, -10.26, 24.31], [-5.38, -10.63, 22.93], [-8.52, -1.15, 21.59], [-12.1, -10.26, 20.1], [-5.39, -10.61, 19.3], [-6.55, -9.19, 31.5], [-7.26, -10.96, 31.28], [-2.97, -0.01, 29.31], [-6.53, -9.16, 28.43], [-8.39, -9.51, 26.99], [-2.97, -0.03, 25.72], [-6.53, -9.16, 24.32], [-8.38, -9.53, 22.93], [-2.95, -0.04, 21.62], [-6.53, -9.17, 20.16], [-8.36, -9.54, 19.23], [-1.84, -1.51, 31.5], [-2.55, -3.28, 31.28], [-2.54, -3.3, 29.31], [-1.82, -1.48, 28.43], [-3.68, -1.83, 26.99], [-2.54, -3.32, 25.72], [-1.82, -1.48, 24.31], [-3.67, -1.86, 22.93], [-2.52, -3.34, 21.63], [-1.8, -1.5, 20.12], [-3.65, -1.83, 19.36], [-4.83, -0.42, 31.5], [-5.55, -2.19, 31.28], [-5.54, -2.2, 29.31], [-4.82, -0.39, 28.43], [-6.68, -0.73, 26.99], [-5.53, -2.22, 25.72], [-4.82, -0.39, 24.31], [-6.67, -0.75, 22.92], [-5.53, -2.23, 21.63], [-4.79, -0.37, 20.13], [-6.63, -0.72, 19.3]], "largest_force_eV_per_A": 0.026}, "notes_on_the_results": {"warnings": ["Zr₃Al₃C₅ has few states at its Fermi level, which its faces, strain or doping can therefore move, and it's calculated without spin–orbit coupling."]}, "run_times": ["structure search with the learned potential PET-MAD and D3 (190 atoms): 553 s on 16 vCPUs (AMD EPYC).", "r²SCAN+rVV10 relaxation of a slab in our DFT code, 5 runs (80 to 190 atoms): 96 to 445 s each on 16 vCPUs (AMD EPYC, Intel Xeon).", "r²SCAN+rVV10 single point of a slab in our DFT code, 2 runs (190 atoms): 470 to 787 s each on 60 vCPUs (AMD EPYC, Intel Xeon).", "r²SCAN+rVV10 single point of a slab in our DFT code, 3 runs (80 to 110 atoms): 151 to 229 s each on 16 vCPUs (AMD EPYC)."]}